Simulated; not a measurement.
{"formula": "C10H22N4O8", "space_group": "P1", "property": "relaxed structure and formation energy", "method": {"name": "r²SCAN+rVV10", "program": "dft", "known_error": "On molecular and organic crystals with hydrogen in our tests, none with a Hubbard U, it put 14 formation energies 0.1 eV per atom below their measured enthalpies, and made volumes 5% too small, on average. Its competing phases and elements may have used any of our builds. Put on one zero, their energies agreed within 0.13 meV per atom in nine of ten, but about one magnetic run in fifty ended in another state."}, "notes": ["The hull is built from a list of measured and predicted phases of these elements, in the same method. Most of those were relaxed by a learned potential and then loosely by DFT, which in a few left the potential's cell as it was.", "The formation energy leaves out zero-point energy, which matters with so much hydrogen, and in our tests those of compounds rich in N–H bonds lay 0.06 to 0.19 eV per atom below their measured enthalpies.", "The cohesive energy is relative to free atoms, and not to free molecules.", "An organic compound can lie far above the hull and still keep, since its bonds change only over high barriers.", "The groups are judged by their atoms' distances, and leave out bonds to metals.", "A label such as C1 counts that element's sites, in the structure's order.", "The formation energy is relative to graphite, H₂ molecules, O₂ molecules and N₂ molecules.", "Our list of phases has no other structure of this formula, so none was compared.", "In a crystal of molecules, the gap in r²SCAN+rVV10 was typically 35 to 45% narrower than by G₀W₀ in our tests."], "caution": "Some of these results are doubtful; see the notes after them.", "values": {"formation_energy_eV_per_atom": -0.565, "energy_above_hull_meV_per_atom": 110, "cohesive_energy_eV_per_atom": 4.44, "band_gap_eV": 3.04, "gap_is_direct": false, "least_direct_gap_eV": 3.1, "density_g_per_cm3": 1.54, "volume_Å3_per_atom": 8.0, "magnetic_order": "none", "covalent_groups_of_non_metals_per_formula_unit": {"C6H15N4O2": 1, "C4H3O4": 1, "H2O": 2}, "dimensions_of_bonding": 0, "is_polar": true, "nearest_neighbours_Å": {"H–O": 0.97, "H–N": 1.01, "C–H": 1.09, "C–O": 1.23, "C–N": 1.33}, "neighbours": {"C1 and C9": "2 H at 1.09 to 1.10 Å (107° apart) and 2 C at 1.52 to 1.53 Å (C–C–C 108 to 116°)", "C2": "2 H at 1.09 and 1.10 Å (106° apart), 1 N at 1.45 Å and 1 C at 1.52 Å (N–C–C 112°)", "C3 and C4": "1 H at 1.09 Å and 2 C at 1.34 to 1.49 Å (C–C–C 130 to 131°)", "C5": "3 N (2 at 1.33 and 1 at 1.34 Å)", "C6, C7 and C10": "2 O at 1.23 to 1.31 Å (121 to 126° apart) and 1 C at 1.48 to 1.53 Å", "C8": "1 H at 1.09 Å, 1 N at 1.49 Å and 2 C at 1.53 Å", "H1, H4, H9, H12, H13, H16, H18, H21 and H22": "1 C at 1.09 to 1.10 Å", "H2, H3, H7, H8, H14 and H15": "1 N at 1.01 to 1.04 Å, facing 1 O at 1.81 to 1.93 Å (N–H···O 165 to 177°)", "H5": "2 O at 1.05 and 1.39 Å (175° apart)", "H6 and H10": "1 O at 0.98 to 0.99 Å, facing 1 O at 1.67 to 1.72 Å (O–H···O 170 to 172°)", "H11 and H19": "1 O at 0.97 to 0.98 Å, facing 1 O at 1.81 to 1.92 Å (O–H···O 157 to 169°)", "H17": "1 N at 1.03 Å, facing 1 O at 2.34 Å (N–H···O 135°)", "H20": "1 N at 1.05 Å, facing 1 O at 1.68 Å (N–H···O 171°)", "O1 and O4": "2 H at 0.97 to 0.99 Å (102 to 103° apart)", "O2": "1 H at 1.05 Å and 1 C at 1.31 Å", "O3, O5, O6 and O7": "1 C at 1.23 to 1.27 Å", "O8": "1 C at 1.28 Å and 1 H at 1.39 Å", "N1 and N3": "2 H at 1.01 to 1.02 Å (117° apart) and 1 C at 1.33 to 1.34 Å", "N2": "1 H at 1.03 Å and 2 C at 1.33 and 1.45 Å (C–N–C 122°)", "N4": "3 H (1 at 1.03, 1 at 1.04 and 1 at 1.05 Å) and 1 C at 1.49 Å"}, "lowest_mixture_of_other_formulas": [{"formula": "(NH4)2CO3·H2O", "space_group": "Pnma", "share_of_atoms": 0.58, "formation_energy_eV_per_atom": -0.855, "structure_is_from": "OQMD"}, {"formula": "C", "share_of_atoms": 0.193}, {"formula": "NH3·H2O", "space_group": "Pbca", "share_of_atoms": 0.159, "formation_energy_eV_per_atom": -0.675}, {"formula": "H2O", "space_group": "R-3", "share_of_atoms": 0.068, "formation_energy_eV_per_atom": -1.067, "structure_is_from": "the Materials Project"}], "energy_above_that_mixture_meV_per_atom": 110}, "measured": ["Measured at an unlisted temperature: a = 5.271 Å, b = 8.048 Å, c = 9.794 Å, α = 106.15°, β = 97.27° and γ = 101.65° (Sun et al., Acta Crystallographica E, 2007; COD 2213757). The relaxed volume is 8.2% smaller. In the measured cell, the relaxed fractional coordinates put the farthest atom 0.50 Å from its measured place.", "Measured: volume 8.71 Å³/atom (293 K, diffraction)."], "structure": {"cell": {"a": 5.305, "b": 7.574, "c": 9.643, "alpha": 109.77, "beta": 96.41, "gamma": 100.54}, "sites": [["C", "1a", 0, 0, 0], ["C", "1a", 0.0155, 0.0322, 0.1654], ["C", "1a", 0.0333, 0.5385, 0.1334], ["C", "1a", 0.2816, 0.6407, 0.1778], ["C", "1a", 0.348, 0.1451, 0.3921], ["C", "1a", 0.4671, 0.6982, 0.3209], ["C", "1a", 0.6225, -0.0192, 0.7145], ["C", "1a", 0.6829, 0.807, 0.7457], ["C", "1a", 0.7465, 0.8513, 0.914], ["C", "1a", 0.8591, 0.4504, 0.2151], ["H", "1a", 0.0094, 0.1355, 0.981], ["H", "1a", 0.0054, 0.9755, 0.4043], ["H", "1a", 0.0628, 0.858, 0.6981], ["H", "1a", 0.1682, 0.9465, 0.9619], ["H", "1a", 0.2056, 0.5572, 0.3957], ["H", "1a", 0.2176, 0.4615, 0.8144], ["H", "1a", 0.2541, 0.0554, 0.5597], ["H", "1a", 0.3981, 0.2213, 0.2133], ["H", "1a", 0.3701, 0.6922, 0.0982], ["H", "1a", 0.4405, 0.2542, 0.8087], ["H", "1a", 0.5195, 0.3911, 0.9725], ["H", "1a", 0.5123, 0.6863, 0.6965], ["H", "1a", 0.5819, 0.9013, 0.9605], ["H", "1a", 0.6638, 0.2063, 0.5523], ["H", "1a", 0.7107, 0.3135, 0.4202], ["H", "1a", 0.7495, 0.7153, 0.9296], ["H", "1a", 0.8387, 0.6945, 0.5562], ["H", "1a", 0.8635, 0.104, 0.2085], ["H", "1a", 0.9258, 0.3622, 0.7568], ["H", "1a", 0.9565, 0.6362, 0.7014], ["H", "1a", 0.9729, 0.8915, 0.1763], ["H", "1a", 0.9411, 0.5136, 0.0199], ["O", "1a", 0.0487, 0.4847, 0.7787], ["O", "1a", 0.4028, 0.634, 0.4253], ["O", "1a", 0.3962, 0.008, 0.7286], ["O", "1a", 0.4797, 0.3924, 0.8713], ["O", "1a", 0.6335, 0.3592, 0.1441], ["O", "1a", 0.6832, 0.8025, 0.338], ["O", "1a", 0.7986, 0.087, 0.6836], ["O", "1a", 0.9404, 0.4674, 0.3496], ["N", "1a", 0.1914, 0.0485, 0.454], ["N", "1a", 0.2716, 0.1403, 0.2542], ["N", "1a", 0.585, 0.2489, 0.471], ["N", "1a", 0.8994, 0.7453, 0.6702]], "relaxed_in": "r²SCAN+rVV10", "before_relaxation": {"source": "a measured one from the Crystallography Open Database", "space_group": "P1", "cell": {"a": 5.271, "b": 8.048, "c": 9.794, "alpha": 106.15, "beta": 97.27, "gamma": 101.65}, "sites": [["C", "1a", 0, 0, 0], ["C", "1a", 0.0166, 0.0216, 0.1603], ["C", "1a", 0.0581, 0.5435, 0.144], ["C", "1a", 0.3046, 0.6422, 0.1985], ["C", "1a", 0.3513, 0.1311, 0.3826], ["C", "1a", 0.4743, 0.6833, 0.3427], ["C", "1a", 0.6305, 0.001, 0.7207], ["C", "1a", 0.6845, 0.834, 0.752], ["C", "1a", 0.747, 0.8617, 0.915], ["C", "1a", 0.8703, 0.44, 0.2106], ["H", "1a", 0.0004, 0.1134, 0.9834], ["H", "1a", 0.0381, 0.9767, 0.3981], ["H", "1a", 0.0457, 0.874, 0.7102], ["H", "1a", 0.1517, 0.9616, 0.9682], ["H", "1a", 0.1769, 0.5264, 0.3897], ["H", "1a", 0.1829, 0.4794, 0.7937], ["H", "1a", 0.2434, 0.0431, 0.5332], ["H", "1a", 0.3823, 0.1838, 0.2071], ["H", "1a", 0.3838, 0.694, 0.1356], ["H", "1a", 0.4209, 0.2774, 0.8067], ["H", "1a", 0.5169, 0.3924, 0.9467], ["H", "1a", 0.525, 0.7364, 0.7095], ["H", "1a", 0.6006, 0.8961, 0.9565], ["H", "1a", 0.6365, 0.2296, 0.5446], ["H", "1a", 0.6924, 0.287, 0.4171], ["H", "1a", 0.7568, 0.7481, 0.9284], ["H", "1a", 0.8529, 0.7545, 0.5839], ["H", "1a", 0.8832, 0.0806, 0.1951], ["H", "1a", 0.8929, 0.4214, 0.7627], ["H", "1a", 0.9409, 0.689, 0.7012], ["H", "1a", 0.9791, 0.9044, 0.1732], ["H", "1a", 0.9927, 0.5384, 0.0497], ["O", "1a", 0.0305, 0.5061, 0.7731], ["O", "1a", 0.3874, 0.6164, 0.4381], ["O", "1a", 0.4047, 0.0257, 0.7341], ["O", "1a", 0.4713, 0.3898, 0.8575], ["O", "1a", 0.6493, 0.3583, 0.1367], ["O", "1a", 0.6984, 0.7781, 0.3693], ["O", "1a", 0.8073, 0.0988, 0.6869], ["O", "1a", 0.9434, 0.4371, 0.3383], ["N", "1a", 0.1924, 0.0396, 0.4453], ["N", "1a", 0.2749, 0.1247, 0.2461], ["N", "1a", 0.5875, 0.2271, 0.4567], ["N", "1a", 0.9031, 0.7827, 0.6795]]}}, "notes_on_the_results": {"notes": ["DFT reaches this structure both by itself and after a learned potential has taken the relaxation's first steps. No distortion of lower symmetry was looked for, except any that an order of spins or orbitals brings, so the crystal may be unstable against one.", "The crystal's relaxation moved far from the starting structure.", "Its volume ends 8% smaller than in the measured structure from which it began. The calculation leaves out thermal and zero-point expansion.", "The strongest bonds, judged by their lengths, form separate C₆H₁₅O₂N₄, C₄H₃O₄ and H₂O groups, and the shortest contact between those is H–O at 1.67 Å. That joins two of one kind of part, and not parts of different kinds. Between atoms other than H it is O–O at 2.66 Å.", "No moments survive from a start with parallel spins.", "The band gap is indirect, from a point near k = (0.21, 0.19, −0.04) to the zone-boundary point k = (0.5, 0, 0). The least direct gap lies at the zone-boundary point k = (0.5, 0, 0). Here k is in the reciprocal axes of the conventional cell."]}, "run_times": {"relaxation_and_ground_state": ["The learned potential PET-MAD, first guess at the structure, which DFT may not use (44 atoms): 31 s on 4 vCPUs (Intel Xeon).", "r²SCAN+rVV10 single point, 2 runs (44 atoms, spin-polarised): 15 s (30 k-points) and 20 s (36 k-points) on 16 vCPUs (AMD EPYC).", "r²SCAN+rVV10 relaxation, 5 runs (44 atoms): from 8 s (30 k-points, 2 steps) to 32 s (30 k-points, 16 steps) on 16 vCPUs (AMD EPYC), summing to 1.8 min.", "r²SCAN+rVV10 single point with band energies, 2 runs (44 atoms, 30 k-points): 12 s (bands at 38 k-points) and 27 s (bands at 114 k-points) on 16 vCPUs (AMD EPYC).", "Together these used 50 vCPU-minutes."]}}